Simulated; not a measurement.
{"formula": "La4Ga", "space_group": "P-42_1c", "property": "magnetic ground state among collinear orders", "method": {"name": "r²SCAN", "program": "dft", "known_error": "On metals with no moment on V to Ni or in an f shell in our tests, it told rightly whether a magnet has a net moment or is an antiferromagnet in 4 of 7, gave moments to 7 of 18 that have no magnetic order, and made weak magnets' moments several times too large. Its competing phases and elements may have used any of our builds. Put on one zero, their energies agreed within 0.13 meV per atom in nine of ten, but about one magnetic run in fifty ended in another state."}, "notes": ["The moments are spins alone, and a site's is that within a sphere whose radius is about 0.4 of its atom's shortest bond."], "caution": "Some of these results are doubtful; see the notes after them.", "structure": {"cell": {"a": 6.728, "c": 7.424}, "sites": [["La", "8e", 0.1276, 0.2689, 0.3468], ["Ga", "2a", 0, 0, 0]], "relaxed_in": "r²SCAN", "starting_structure": "a calculated one from the Alexandria database"}, "values": {"magnetic_order": "antiferromagnetic", "kind_of_order_is_decided_in_this_method": true, "net_moment_μB_per_formula_unit": 0.0, "site_moments_μB": {"La": [0.12, -0.12]}, "list_of_orders": [{"order": "the ground state's order", "energy_meV_per_magnetic_atom": -4.4}, {"order": "no moments", "energy_meV_per_magnetic_atom": 0}]}, "ground_state": {"method": "r²SCAN", "program": "dft", "energy_above_hull_meV_per_atom": 59}, "notes_on_the_results": {"notes": ["By their coarse meshes of k-points, the list's energies can be several meV off.", "Spins are parallel out to 3.63 Å, and opposed in all of the La–La pairs at 3.67 Å and in all at 3.84 Å. The spins form (001) layers 1.4 to 2.3 Å apart, two up and two down. Only some starts reach its moments, and DFT often gives such a metal moments that the real one lacks, so this one's may not be real.", "This is the lowest state found from eight collinear starts. The list's distances and energies, per La, are from rougher runs with fewer k-points, on the structure relaxed from parallel spins. With the two compared states relaxed and with the full k-points, this state lies 5.3 meV per La below the state without moments."]}}